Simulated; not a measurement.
{"series": "CH3* → CH2* + H* on Ir(211)", "what_changes": "the layer that covers the face", "about": "These values are gathered from the members' own records, and the series may have further members that aren't given here. A pair of members is compared in the methods that have both. The methods disagree on it if two put it in opposite orders, each by more than any stated margin, and it's otherwise too close to tell if one is within that margin. Signs are counted likewise. A percentage is null where the mean size is within the margin. Agreement between methods doesn't show that they're right.", "quantities": [{"quantity": "the top above the reactants, in eV", "methods_and_checks": ["Plane-wave PAW DFT. rev-vdW-DF2 made the structures and vibrations, from starts that learned potentials proposed, and r²SCAN+rVV10, optB88-vdW and RPBE are single points on those structures. optB88-vdW is close kin to rev-vdW-DF2, so their agreement shows little. RPBE has no dispersion, so it binds large fragments too weakly, to the slab and to each other. A star marks what is adsorbed. Energies are electronic, with no zero-point energy unless they say so. PET-MAD ran with D3 dispersion. A covered cell keeps its whole layer, and no barrier to getting through that is counted. Against 15 barriers of small molecules on Ru, Rh, Ir and NiAl, derived from measurements (three are those of functionals that match molecular beams, one of them RPBE), the mean absolute error was 0.41 eV (46% of the mean size) in rev-vdW-DF2, 0.50 (55%) in r²SCAN+rVV10, 0.35 (39%) in optB88-vdW and 0.16 (18%) in RPBE. On average rev-vdW-DF2 put the 7 from the gas 0.56 eV (77%) too low, the 5 splittings on the surface 0.29 eV (31%) too low and the 3 recombinations 0.28 eV (22%) too high. In rev-vdW-DF2, 29 differences between them of over 0.2 eV (0.87 on average) were 58% off, and 86% had the right sign. So rev-vdW-DF2 missed our pass mark (0.2 eV and 25%, with differences under 50% off and 85% right in sign). RPBE met it. Trends between faces are barely tested. No measured case had a halogen, a precursor or a large ligand, or was on Mo or a silicide. That check is of clean faces. Among spectators only two values were checked, water's binding among O on Ru and CO's barrier to burning among O on Rh (with 0.44 of a layer, against the measured 0.5), and the mean absolute error was 0.18 eV (20% of the mean size) in rev-vdW-DF2, 0.33 (37%) in r²SCAN+rVV10, 0.18 (21%) in optB88-vdW and 0.27 (30%) in RPBE. These are too few for a pass."], "members": [{"member": "none", "rev-vdW-DF2": 0.16, "r²SCAN+rVV10": 0.15, "optB88-vdW": 0.18, "RPBE": 0.17}, {"member": "CH3*, 9 in the cell, or 8.2 a nm²", "note": "Its own record lists doubts.", "rev-vdW-DF2": 0.53, "r²SCAN+rVV10": 0.46, "optB88-vdW": 0.64, "RPBE": 0.64}], "agreement": {"margin": 0.05, "all methods but RPBE": {"on_each_member's_sign": {"agree": 2, "disagree": 0}, "on_each_pair's_order": {"agree": 1, "disagree": 0}}, "all methods": {"on_each_member's_sign": {"agree": 2, "disagree": 0}, "on_each_pair's_order": {"agree": 1, "disagree": 0}}, "r²SCAN+rVV10 against rev-vdW-DF2": {"on_each_member's_sign": {"agree": 2, "disagree": 0}, "on_each_pair's_order": {"agree": 1, "disagree": 0}, "mean_difference": -0.04, "mean_absolute_difference_as_percent_of_the_mean_size": 11.6, "mean_absolute_difference_in_changes_between_members_as_percent_of_their_mean_size": 16.2}, "optB88-vdW against rev-vdW-DF2": {"on_each_member's_sign": {"agree": 2, "disagree": 0}, "on_each_pair's_order": {"agree": 1, "disagree": 0}, "mean_difference": 0.065, "mean_absolute_difference_as_percent_of_the_mean_size": 18.8, "mean_absolute_difference_in_changes_between_members_as_percent_of_their_mean_size": 24.3}, "RPBE against rev-vdW-DF2": {"on_each_member's_sign": {"agree": 2, "disagree": 0}, "on_each_pair's_order": {"agree": 1, "disagree": 0}, "mean_difference": 0.06, "mean_absolute_difference_as_percent_of_the_mean_size": 17.4, "mean_absolute_difference_in_changes_between_members_as_percent_of_their_mean_size": 27.0}}}]}